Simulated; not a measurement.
{"formula": "Hf3NiRu2", "space_group": "P4/mmm", "property": "magnetic ground state among collinear orders", "method": {"name": "r²SCAN", "program": "dft", "known_error": "On metals of V to Ni other than oxides and halides in our tests, it told rightly whether a magnet has a net moment or is an antiferromagnet in 82 of 96, made strong magnets' net moments 14% too large on average, and gave moments to 13 of 22 that have no magnetic order. Its competing phases and elements may have used any of our builds. Put on one zero, their energies agreed within 0.13 meV per atom in nine of ten, but about one magnetic run in fifty ended in another state."}, "notes": ["The moments are spins alone, and a site's is that within a sphere whose radius is about 0.4 of its atom's shortest bond.", "The values with spin–orbit coupling rest on a further run, with no atom moved and the spins started along c. All the others leave it out.", "Plain r²SCAN's moments in the antiferromagnetic metals that we tested were about right where the measured ones are large, but 1 to 2 μB too high where those are about 2 μB or less. Plain r²SCAN also gives moments, small or large, to many metals that have no magnetic order."], "caution": "Some of these results are doubtful; see the notes after them.", "values": {"magnetic_order": "antiferromagnetic", "kind_of_order_is_decided_in_this_method": true, "net_moment_μB_per_formula_unit": 0.0, "site_moments_μB": {"Ni": [0.64, -0.64]}, "with_spin_orbit": {"sizes_of_spin_moments_μB": {"Ni": 0.62}}, "without_it_on_the_same_k_points": {"sizes_of_spin_moments_μB": {"Ni": 0.63}}, "list_of_orders": [{"order": "the ground state's order (spins opposed in all of the Ni–Ni pairs at 3.21 Å and all at 9.64 Å)", "energy_meV_per_magnetic_atom": -29}, {"order": "spins opposed in none of the Ni–Ni pairs at 3.21 Å and all at 9.64 Å (0.4 μB on Ni)", "energy_meV_per_magnetic_atom": -12.2}, {"order": "spins opposed in half of the Ni–Ni pairs at 3.21 Å and all at 9.64 Å (0.5 μB on Ni)", "energy_meV_per_magnetic_atom": -8.3}, {"order": "spins opposed in all of the Ni–Ni pairs at 3.21 Å and none at 9.64 Å", "energy_meV_per_magnetic_atom": -7.5}, {"order": "parallel spins (0.2 μB on Ni)", "energy_meV_per_magnetic_atom": 0}]}, "structure": {"cell": {"a": 3.216, "c": 9.601}, "sites": [["Hf", "1a", 0, 0, 0], ["Hf", "2g", 0, 0, 0.3378], ["Ni", "1d", 0.5, 0.5, 0.5], ["Ru", "2h", 0.5, 0.5, 0.1695]], "relaxed_in": "r²SCAN", "starting_structure": "a calculated one from the Alexandria database"}, "ground_state": {"method": "r²SCAN", "program": "dft", "energy_above_hull_meV_per_atom": 59}, "notes_on_the_results": {"notes": ["By their coarse meshes of k-points, the list's energies can be several meV off.", "Spins are opposed in all of the Ni–Ni pairs at 3.22 Å and in none at 4.55 Å. The spins form alternating (111) layers, 2.2 Å apart.", "This is the lowest state found from eight collinear starts. The list's distances and energies, per Ni, are from rougher runs with fewer k-points, on the structure relaxed from parallel spins. With the two compared states relaxed and with the full k-points, this state lies 32 meV per Ni below parallel spins. The list leaves out further states, from +2.8 up."]}}